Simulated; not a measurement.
{"material": "Si₀.₆₅₆₂₅Ge₀.₃₄₃₇₅/Si₀.₈₁₂₅Ge₀.₁₈₇₅ on Si₀.₈₁₂₅Ge₀.₁₈₇₅(001)", "family": "junctions of silicon, germanium and tin", "design": {"substrate": "Si0.8125Ge0.1875", "face": "001", "first": "Si0.65625Ge0.34375", "second": "Si0.8125Ge0.1875"}, "junction": "Si₀.₆₅₆₂₅Ge₀.₃₄₃₇₅/Si₀.₈₁₂₅Ge₀.₁₈₇₅ on Si₀.₈₁₂₅Ge₀.₁₈₇₅(001)", "substrate": "Si0.8125Ge0.1875", "face": "001", "method": "VASP. Each layer is strained to the substrate's lattice and relaxed in r²SCAN+rVV10. Its band edges are HSE06's, plus the shift that spin–orbit coupling gives the valence edge in r²SCAN. A superlattice of the two, relaxed in r²SCAN, lines them up. An alloy's conduction edge is the centre of its lowest unfolded valley. Its valence edge comes from the centre of its cell's three top levels, split again by the standard three-band formula, with its parents' calculated splitting under this strain and the cell's own strength of spin–orbit coupling.", "check_against_measurements": {"summary": "Against 19 measured junctions on (001), the barrier for holes missed by 0.10 eV on average, which passed narrowly. Most were measured by only one laboratory each, 17 have pure silicon as one side, and only three differ in tin, by up to 10%. The four barriers for electrons all join silicon to alloys with at most 35% germanium, so those in germanium-rich or tin alloys are unchecked, as are junctions of germanium with its tin alloys, the (110) face and the gaps.", "properties": {"barrier for holes": {"bar": "met", "least_change_taken_as_resolved": "0.2 eV"}, "barrier for electrons": {"bar": "missed, with only four measured junctions against the six needed, though those were 0.05 eV off on average", "least_change_taken_as_resolved": "0.2 eV"}}}, "limits": "The atoms are at rest and the interfaces abrupt. Each layer is taken as coherent and uniform, whether or not it could be grown so. This method's gaps are mostly too small, by up to about 0.3 eV in cubic III–V compounds, 0.5 in cubic II–VI ones and 0.9 in ZnO, so it can close a narrow gap that is really open. Against the centre of the top levels in cells of 256 atoms, in r²SCAN without spin–orbit coupling, an alloy's valence edge was mostly within 0.04 eV, but up to 0.12 too low in alloys of very unlike anions, whose highest, partly localised level lay up to 0.18 above it. The small cell also mixes the valleys, so the conduction edge can lie 0.3 eV above the cell's lowest level, and is then uncertain by about 0.1.", "definition": "A barrier is the step in energy that a carrier meets in passing from the first layer into the second, as the mean of the superlattice's two interfaces. For electrons it is the second layer's conduction edge less the first's, and for holes the first layer's valence edge less the second's.", "barriers_eV": {"HSE06": {"electrons": -0.087, "holes": 0.147}, "HSE06 with spin–orbit coupling": {"electrons": -0.087, "holes": 0.16}}, "alignment_as_calculated": "of type II, with electrons in the second layer and holes in the first, whose edges lie 0.88 eV apart, though its smaller barrier is near enough to zero for the method's error to change the type", "first_layer": {"material": "Si0.65625Ge0.34375", "cell": "one special quasirandom structure of 32 atoms", "unstrained_a_by_Vegards_law_A": 5.507, "mean_strain_in_plane_percent": -0.62, "strain_along_growth_axis_percent": 0.25, "mean_tensile_stress_in_plane_GPa": -0.8, "mean_bond_lengths_A": {"Ge–Ge": 2.428, "Si–Ge": 2.386, "Si–Si": 2.353}, "band_gap_eV": {"HSE06": 1.013, "HSE06 with spin–orbit coupling": 0.967}, "HSE06_valleys_above_conduction_edge_eV": {"Δ": [0.0, 0.0, 0.06], "X": [0.11, 0.12, 0.14], "L": [0.7, 0.68, 0.67, 0.7], "Γ": [2.02]}, "splitting_of_top_two_valence_bands_from_its_parents_under_this_strain_eV": 0.045, "small_cells_own_highest_level_above_the_valence_edge_eV": -0.002, "structure_before_relaxing": {"cell_A": [[7.74, 0.0, 0.0], [0.0, 7.74, 0.0], [0.0, 0.0, 11.078]], "symbols": ["Si", "Si", "Si", "Ge", "Si", "Si", "Si", "Si", "Ge", "Ge", "Ge", "Si", "Ge", "Si", "Si", "Si", "Si", "Ge", "Ge", "Si", "Si", "Si", "Si", "Ge", "Ge", "Si", "Ge", "Si", "Si", "Si", "Ge", "Si"], "positions_A": [[0.0, 0.0, 0.692], [1.935, 0.0, 2.077], [1.935, 1.935, 3.462], [0.0, 1.935, 4.847], [0.0, 0.0, 6.232], [1.935, 0.0, 7.616], [1.935, 1.935, 9.001], [0.0, 1.935, 10.386], [0.0, 3.87, 0.692], [1.935, 3.87, 2.077], [1.935, 5.805, 3.462], [0.0, 5.805, 4.847], [0.0, 3.87, 6.232], [1.935, 3.87, 7.616], [1.935, 5.805, 9.001], [0.0, 5.805, 10.386], [3.87, 0.0, 0.692], [5.805, 0.0, 2.077], [5.805, 1.935, 3.462], [3.87, 1.935, 4.847], [3.87, 0.0, 6.232], [5.805, 0.0, 7.616], [5.805, 1.935, 9.001], [3.87, 1.935, 10.386], [3.87, 3.87, 0.692], [5.805, 3.87, 2.077], [5.805, 5.805, 3.462], [3.87, 5.805, 4.847], [3.87, 3.87, 6.232], [5.805, 3.87, 7.616], [5.805, 5.805, 9.001], [3.87, 5.805, 10.386]]}, "structure_after_relaxing": {"cell_A": [[7.74, 0.0, 0.0], [0.0, 7.74, 0.0], [0.0, 0.0, 11.042]], "symbols": ["Si", "Si", "Si", "Ge", "Si", "Si", "Si", "Si", "Ge", "Ge", "Ge", "Si", "Ge", "Si", "Si", "Si", "Si", "Ge", "Ge", "Si", "Si", "Si", "Si", "Ge", "Ge", "Si", "Ge", "Si", "Si", "Si", "Ge", "Si"], "positions_A": [[0.033, 0.007, 0.658], [1.94, 0.021, 2.05], [1.964, 1.899, 3.455], [0.029, 1.904, 4.839], [0.002, -0.021, 6.242], [1.935, -0.007, 7.591], [1.915, 1.928, 8.94], [0.001, 1.911, 10.31], [-0.018, 3.864, 0.659], [1.935, 3.85, 2.1], [1.936, 5.845, 3.485], [0.0, 5.833, 4.867], [0.01, 3.891, 6.242], [1.959, 3.876, 7.623], [1.941, 5.812, 8.968], [0.028, 5.83, 10.337], [3.838, -0.02, 0.674], [5.802, -0.008, 2.02], [5.774, 1.949, 3.453], [3.841, 1.93, 4.86], [3.866, 0.006, 6.226], [5.804, 0.02, 7.566], [5.826, 1.92, 8.94], [3.87, 1.905, 10.314], [3.888, 3.893, 0.676], [5.806, 3.878, 2.071], [5.805, 5.792, 3.483], [3.87, 5.809, 4.887], [3.858, 3.862, 6.227], [5.78, 3.849, 7.597], [5.798, 5.819, 8.968], [3.841, 5.834, 10.342]]}}, "second_layer": {"material": "Si0.8125Ge0.1875", "cell": "one special quasirandom structure of 32 atoms", "unstrained_a_by_Vegards_law_A": 5.473, "mean_strain_in_plane_percent": 0.0, "strain_along_growth_axis_percent": -0.16, "mean_tensile_stress_in_plane_GPa": 0.2, "mean_bond_lengths_A": {"Ge–Ge": 2.431, "Si–Ge": 2.388, "Si–Si": 2.356}, "band_gap_eV": {"HSE06": 1.073, "HSE06 with spin–orbit coupling": 1.04}, "HSE06_valleys_above_conduction_edge_eV": {"Δ": [0.03, 0.03, 0.0], "X": [0.12, 0.12, 0.11], "L": [0.87, 0.86, 0.86, 0.87], "Γ": [2.11]}, "splitting_of_top_two_valence_bands_from_its_parents_under_this_strain_eV": 0.0, "small_cells_own_highest_level_above_the_valence_edge_eV": 0.003, "structure_before_relaxing": {"cell_A": [[7.74, 0.0, 0.0], [0.0, 7.74, 0.0], [0.0, 0.0, 10.946]], "symbols": ["Si", "Si", "Si", "Si", "Si", "Si", "Ge", "Si", "Si", "Ge", "Si", "Si", "Si", "Si", "Si", "Si", "Si", "Ge", "Ge", "Si", "Si", "Si", "Si", "Ge", "Si", "Si", "Si", "Si", "Si", "Si", "Si", "Ge"], "positions_A": [[0.0, 0.0, 0.684], [1.935, 0.0, 2.052], [1.935, 1.935, 3.421], [0.0, 1.935, 4.789], [0.0, 0.0, 6.157], [1.935, 0.0, 7.525], [1.935, 1.935, 8.894], [0.0, 1.935, 10.262], [0.0, 3.87, 0.684], [1.935, 3.87, 2.052], [1.935, 5.805, 3.421], [0.0, 5.805, 4.789], [0.0, 3.87, 6.157], [1.935, 3.87, 7.525], [1.935, 5.805, 8.894], [0.0, 5.805, 10.262], [3.87, 0.0, 0.684], [5.805, 0.0, 2.052], [5.805, 1.935, 3.421], [3.87, 1.935, 4.789], [3.87, 0.0, 6.157], [5.805, 0.0, 7.525], [5.805, 1.935, 8.894], [3.87, 1.935, 10.262], [3.87, 3.87, 0.684], [5.805, 3.87, 2.052], [5.805, 5.805, 3.421], [3.87, 5.805, 4.789], [3.87, 3.87, 6.157], [5.805, 3.87, 7.525], [5.805, 5.805, 8.894], [3.87, 5.805, 10.262]]}, "structure_after_relaxing": {"cell_A": [[7.74, 0.0, 0.0], [0.0, 7.74, 0.0], [0.0, 0.0, 10.929]], "symbols": ["Si", "Si", "Si", "Si", "Si", "Si", "Ge", "Si", "Si", "Ge", "Si", "Si", "Si", "Si", "Si", "Si", "Si", "Ge", "Ge", "Si", "Si", "Si", "Si", "Ge", "Si", "Si", "Si", "Si", "Si", "Si", "Si", "Ge"], "positions_A": [[0.023, -0.006, 0.663], [1.927, -0.001, 2.06], [1.932, 1.911, 3.44], [0.024, 1.934, 4.81], [-0.003, -0.007, 6.142], [1.928, -0.028, 7.489], [1.91, 1.939, 8.855], [-0.024, 1.935, 10.255], [-0.023, 3.877, 0.663], [1.928, 3.87, 2.06], [1.932, 5.828, 3.438], [-0.003, 5.805, 4.785], [0.005, 3.876, 6.142], [1.928, 3.898, 7.489], [1.91, 5.801, 8.855], [0.003, 5.806, 10.229], [3.846, -0.007, 0.703], [5.811, -0.029, 2.043], [5.808, 1.96, 3.44], [3.846, 1.934, 4.812], [3.874, -0.008, 6.153], [5.813, -0.0, 7.505], [5.83, 1.931, 8.857], [3.896, 1.935, 10.258], [3.893, 3.879, 0.703], [5.812, 3.898, 2.044], [5.809, 5.782, 3.439], [3.873, 5.805, 4.786], [3.866, 3.876, 6.153], [5.813, 3.87, 7.504], [5.829, 5.809, 8.855], [3.866, 5.806, 10.229]]}}, "superlattice_before_relaxing": {"cell_A": [[7.74, 0.0, 0.0], [0.0, 7.74, 0.0], [0.0, 0.0, 32.956]], "symbols": ["Si", "Si", "Si", "Ge", "Si", "Si", "Si", "Si", "Ge", "Ge", "Ge", "Si", "Ge", "Si", "Si", "Si", "Si", "Ge", "Ge", "Si", "Si", "Si", "Si", "Ge", "Ge", "Si", "Ge", "Si", "Si", "Si", "Ge", "Si", "Si", "Si", "Si", "Ge", "Ge", "Ge", "Ge", "Si", "Si", "Ge", "Ge", "Si", "Ge", "Si", "Ge", "Si", "Si", "Si", "Si", "Si", "Si", "Si", "Ge", "Si", "Si", "Ge", "Si", "Si", "Si", "Si", "Si", "Si", "Si", "Ge", "Ge", "Si", "Si", "Si", "Si", "Ge", "Si", "Si", "Si", "Si", "Si", "Si", "Si", "Ge", "Si", "Si", "Si", "Si", "Si", "Ge", "Si", "Si", "Si", "Ge", "Ge", "Si", "Si", "Si", "Si", "Si"], "positions_A": [[0.033, 0.007, 0.658], [1.94, 0.021, 2.05], [1.964, 1.899, 3.455], [0.029, 1.904, 4.839], [0.002, 7.719, 6.242], [1.935, 7.733, 7.591], [1.915, 1.928, 8.94], [0.001, 1.911, 10.31], [7.722, 3.864, 0.659], [1.935, 3.85, 2.1], [1.936, 5.845, 3.485], [0.0, 5.833, 4.867], [0.01, 3.891, 6.242], [1.959, 3.876, 7.623], [1.941, 5.812, 8.968], [0.028, 5.83, 10.337], [3.838, 7.72, 0.674], [5.802, 7.732, 2.02], [5.774, 1.949, 3.453], [3.841, 1.93, 4.86], [3.866, 0.006, 6.226], [5.804, 0.02, 7.566], [5.826, 1.92, 8.94], [3.87, 1.905, 10.314], [3.888, 3.893, 0.676], [5.806, 3.878, 2.071], [5.805, 5.792, 3.483], [3.87, 5.809, 4.887], [3.858, 3.862, 6.227], [5.78, 3.849, 7.597], [5.798, 5.819, 8.968], [3.841, 5.834, 10.342], [0.033, 0.007, 11.699], [1.94, 0.021, 13.091], [1.964, 1.899, 14.497], [0.029, 1.904, 15.88], [7.722, 3.864, 11.701], [1.935, 3.85, 13.142], [1.936, 5.845, 14.526], [0.0, 5.833, 15.908], [3.838, 7.72, 11.716], [5.802, 7.732, 13.061], [5.774, 1.949, 14.495], [3.841, 1.93, 15.902], [3.888, 3.893, 11.718], [5.806, 3.878, 13.113], [5.805, 5.792, 14.525], [3.87, 5.809, 15.929], [0.023, 7.734, 17.226], [1.927, 7.739, 18.622], [1.932, 1.911, 20.003], [0.024, 1.934, 21.373], [7.737, 7.733, 22.705], [1.928, 7.712, 24.052], [1.91, 1.939, 25.418], [7.716, 1.935, 26.818], [7.717, 3.877, 17.226], [1.928, 3.87, 18.623], [1.932, 5.828, 20.001], [7.737, 5.805, 21.347], [0.005, 3.876, 22.704], [1.928, 3.898, 24.052], [1.91, 5.801, 25.417], [0.003, 5.806, 26.792], [3.846, 7.733, 17.265], [5.811, 7.711, 18.606], [5.808, 1.96, 20.003], [3.846, 1.934, 21.374], [3.874, 7.732, 22.716], [5.813, 7.74, 24.067], [5.83, 1.931, 25.42], [3.896, 1.935, 26.821], [3.893, 3.879, 17.266], [5.812, 3.898, 18.607], [5.809, 5.782, 20.001], [3.873, 5.805, 21.348], [3.866, 3.876, 22.715], [5.813, 3.87, 24.067], [5.829, 5.809, 25.418], [3.866, 5.806, 26.792], [0.023, 7.734, 28.154], [1.927, 7.739, 29.551], [1.932, 1.911, 30.931], [0.024, 1.934, 32.301], [7.717, 3.877, 28.155], [1.928, 3.87, 29.551], [1.932, 5.828, 30.93], [7.737, 5.805, 32.276], [3.846, 7.733, 28.194], [5.811, 7.711, 29.534], [5.808, 1.96, 30.932], [3.846, 1.934, 32.303], [3.893, 3.879, 28.194], [5.812, 3.898, 29.536], [5.809, 5.782, 30.93], [3.873, 5.805, 32.277]]}, "superlattice_after_relaxing": {"cell_A": [[7.74, 0.0, 0.0], [0.0, 7.74, 0.0], [0.0, 0.0, 32.956]], "symbols": ["Si", "Si", "Si", "Ge", "Si", "Si", "Si", "Si", "Ge", "Ge", "Ge", "Si", "Ge", "Si", "Si", "Si", "Si", "Ge", "Ge", "Si", "Si", "Si", "Si", "Ge", "Ge", "Si", "Ge", "Si", "Si", "Si", "Ge", "Si", "Si", "Si", "Si", "Ge", "Ge", "Ge", "Ge", "Si", "Si", "Ge", "Ge", "Si", "Ge", "Si", "Ge", "Si", "Si", "Si", "Si", "Si", "Si", "Si", "Ge", "Si", "Si", "Ge", "Si", "Si", "Si", "Si", "Si", "Si", "Si", "Ge", "Ge", "Si", "Si", "Si", "Si", "Ge", "Si", "Si", "Si", "Si", "Si", "Si", "Si", "Ge", "Si", "Si", "Si", "Si", "Si", "Ge", "Si", "Si", "Si", "Ge", "Ge", "Si", "Si", "Si", "Si", "Si"], "positions_A": [[0.03, -0.0, 0.694], [1.95, 0.014, 2.06], [1.969, 1.897, 3.463], [0.03, 1.903, 4.844], [0.001, 7.719, 6.248], [1.934, 7.733, 7.597], [1.914, 1.928, 8.943], [0.001, 1.911, 10.307], [7.73, 3.871, 0.695], [1.943, 3.858, 2.125], [1.944, 5.849, 3.507], [-0.003, 5.834, 4.872], [0.01, 3.892, 6.248], [1.959, 3.877, 7.629], [1.941, 5.812, 8.971], [0.029, 5.829, 10.336], [3.841, 7.734, 0.662], [5.792, 7.736, 2.035], [5.77, 1.951, 3.467], [3.84, 1.93, 4.875], [3.867, 0.008, 6.239], [5.805, 0.021, 7.572], [5.826, 1.92, 8.942], [3.87, 1.904, 10.316], [3.879, 3.877, 0.672], [5.796, 3.875, 2.079], [5.796, 5.79, 3.491], [3.873, 5.81, 4.908], [3.859, 3.862, 6.24], [5.781, 3.849, 7.603], [5.798, 5.821, 8.971], [3.841, 5.836, 10.344], [0.034, 0.009, 11.693], [1.932, 0.025, 13.095], [1.957, 1.906, 14.5], [0.025, 1.929, 15.897], [7.72, 3.862, 11.696], [1.933, 3.845, 13.131], [1.927, 5.836, 14.512], [0.008, 5.811, 15.919], [3.836, 7.72, 11.722], [5.809, 7.731, 13.058], [5.78, 1.946, 14.491], [3.845, 1.928, 15.889], [3.891, 3.893, 11.715], [5.808, 3.879, 13.113], [5.813, 5.795, 14.524], [3.862, 5.812, 15.901], [0.027, 7.718, 17.276], [1.943, 7.735, 18.64], [1.94, 1.91, 20.011], [0.024, 1.935, 21.369], [7.735, 7.731, 22.697], [1.926, 7.711, 24.047], [1.908, 1.94, 25.411], [7.714, 1.938, 26.809], [7.731, 3.892, 17.263], [1.943, 3.873, 18.641], [1.944, 5.828, 20.017], [7.732, 5.803, 21.337], [0.003, 3.877, 22.698], [1.926, 3.898, 24.045], [1.909, 5.799, 25.409], [0.002, 5.803, 26.78], [3.842, 7.739, 17.244], [5.796, 7.718, 18.613], [5.801, 1.965, 20.008], [3.846, 1.935, 21.385], [3.876, 7.732, 22.72], [5.815, 7.739, 24.065], [5.832, 1.932, 25.412], [3.898, 1.938, 26.813], [3.878, 3.87, 17.23], [5.796, 3.891, 18.595], [5.796, 5.777, 19.994], [3.878, 5.803, 21.361], [3.868, 3.876, 22.721], [5.815, 3.87, 24.063], [5.83, 5.807, 25.41], [3.867, 5.802, 26.783], [0.024, 7.733, 28.133], [1.923, 7.74, 29.53], [1.927, 1.908, 30.911], [0.026, 1.909, 32.286], [7.713, 3.878, 28.146], [1.924, 3.87, 29.538], [1.925, 5.831, 30.907], [7.75, 5.831, 32.276], [3.845, 7.731, 28.18], [5.815, 7.705, 29.511], [5.812, 1.945, 30.916], [3.843, 1.912, 32.267], [3.897, 3.88, 28.193], [5.817, 3.901, 29.541], [5.816, 5.795, 30.931], [3.861, 5.83, 32.244]]}, "run_times": ["r²SCAN+rVV10 relaxation of a strained layer in VASP, 2 runs (32 atoms): 644 to 981 s each on 16 vCPUs (AMD EPYC, Intel Xeon).", "r²SCAN and HSE06 levels of a strained layer in VASP, 2 runs (32 atoms): 750 to 777 s each on 16 vCPUs (AMD EPYC, Intel Xeon).", "r²SCAN levels of a strained layer, without and with spin–orbit coupling, in VASP, 2 runs (32 atoms): 408 to 452 s each on 16 vCPUs (AMD EPYC, Intel Xeon).", "r²SCAN relaxation of the superlattice in VASP (96 atoms): 690 s on 60 vCPUs (AMD EPYC)."]}